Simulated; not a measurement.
{"formula": "Rb2C6O4Br2·2H2O", "space_group": "P2_1/c", "property": "Seebeck coefficient against doping and temperature", "of": {"carriers": "electrons"}, "method": {"name": "Boltzmann equation at a constant relaxation time, on r²SCAN's bands with spin–orbit coupling and without rVV10", "program": "The DFT code and BoltzTraP2 26.3.1", "known_error": "In our only tests with gaps over 1 eV in r²SCAN, on three oxides and TiCoSb, whose gaps reach 2.2 eV, it fell short of all 14 measured coefficients, typically by a third. Our checks add no k-points between the lines that a note describes, so a value can occasionally be off by several times what they show, above all where many bands cross near an edge, as in a supercell."}, "notes": ["Each mass is that of one parabolic band with as many electrons and the same conductivity or Seebeck coefficient. Those are of the electrons alone, and count the undoped crystal's own among them.", "While one sign of carrier conducts, the coefficient depends on how the relaxation time changes with energy, and not on its length. The second set of values has scattering in proportion to the density of states, which in doped crystals missed measurements by more, nearly always falling short, and sometimes had the wrong sign.", "The highest power factor is sought among the dopings of 10¹⁷ to 10²¹ per cm³ that give the coefficient the carriers' own sign, and leave the Fermi level within 0.5 eV of the gap.", "Doping only moves the Fermi level in the static crystal's bands, which is crude at 10²¹ per cm³. Phonon drag and polarons are left out, and whether the crystal can be so doped or so heated isn't calculated.", "The remaining notes are on the crystal's structure and ground state.", "The gap in r²SCAN+rVV10 is typically 20 to 30% too narrow, by our tests."], "caution": "Some of these results are doubtful; see the notes after them.", "values": {"net_doping_per_cm3": [1e+18, 1e+19, 1e+20, 1e+21], "seebeck_coefficient_microvolt_per_K": {"300 K": [-744, -546, -347, -139], "600 K": [-767, -569, -370, -161], "900 K": [-722, -573, -374, -165]}, "seebeck_coefficient_with_scattering_by_density_of_states_microvolt_per_K": {"300 K": [-784, -585, -386, -176], "600 K": [-793, -595, -395, -183], "900 K": [-757, -590, -390, -178]}, "seebeck_coefficient_by_axis_microvolt_per_K": {"best conducting": {"300 K": [-748, -549, -350, -142], "600 K": [-769, -571, -371, -163], "900 K": [-768, -575, -376, -166]}, "second": {"300 K": [null, null, null, null], "600 K": [null, null, null, null], "900 K": [853, null, null, null]}, "third": {"300 K": [-662, -463, -262, -36], "600 K": [-686, -487, -287, -69], "900 K": [null, -414, -306, -95]}}, "conductivity_over_relaxation_time_1e18_per_ohm_m_s": {"300 K": [0.0023, 0.023, 0.23, 2.2], "600 K": [0.0021, 0.021, 0.21, 2.0], "900 K": [0.0019, 0.019, 0.19, 1.8]}, "conductivity_over_relaxation_time_by_axis_1e18_per_ohm_m_s": {"best conducting": {"300 K": [0.0065, 0.065, 0.65, 6.5], "600 K": [0.0062, 0.062, 0.62, 6.0], "900 K": [0.0056, 0.055, 0.55, 5.2]}, "second": {"300 K": [null, null, null, null], "600 K": [null, null, null, null], "900 K": [0.00016, null, null, null]}, "third": {"300 K": [9e-05, 0.00089, 0.0085, 0.049], "600 K": [4.2e-05, 0.00042, 0.0041, 0.027], "900 K": [null, 0.00028, 0.0025, 0.018]}}, "undoped_seebeck_coefficient_microvolt_per_K": {"900 K": 383}, "undoped_seebeck_coefficient_with_scattering_by_density_of_states_microvolt_per_K": {"900 K": 160}, "undoped_seebeck_coefficient_by_axis_microvolt_per_K": {"best conducting": {"900 K": 960}, "second": {"900 K": -671}, "third": {"900 K": null}}, "undoped_conductivity_over_relaxation_time_1e18_per_ohm_m_s": {"900 K": 0.00067}, "undoped_conductivity_over_relaxation_time_by_axis_1e18_per_ohm_m_s": {"best conducting": {"900 K": 0.0013}, "second": {"900 K": 0.0007}, "third": {"900 K": null}}, "undoped_carriers_of_each_sign_per_cm3": {"900 K": 1.1e+17}, "fermi_level_above_the_conduction_band_bottom_eV": {"300 K": [-0.18, -0.12, -0.06, 0.02], "600 K": [-0.38, -0.26, -0.14, 0.0], "900 K": [-0.59, -0.42, -0.24, -0.03]}, "conductivity_mass_in_electron_masses": {"300 K": [12, 12, 12, 13], "600 K": [13, 13, 13, 14], "900 K": [15, 15, 15, 16]}, "seebeck_mass_in_electron_masses": {"300 K": [7.0, 7.0, 6.8, 5.5], "600 K": [4.2, 4.2, 4.1, 3.4], "900 K": [2.9, 2.9, 2.8, 2.4]}, "highest_power_factor_over_relaxation_time_1e10_W_per_m_K2_s": {"300 K": 4.7, "600 K": 5.5, "900 K": 5.0}, "doping_at_that_power_factor_per_cm3": {"300 K": 6e+20, "600 K": 7e+20, "900 K": 7e+20}, "seebeck_coefficient_at_that_power_factor_microvolt_per_K": {"300 K": -186, "600 K": -194, "900 K": -199}, "gap_of_these_bands_eV": 1.55}, "structure": {"cell": {"a": 3.899, "b": 9.417, "c": 15.184, "beta": 100.51}, "sites": [["Rb", "4e", 0.1274, 0.1624, 0.2989], ["H", "4e", 0.4936, 0.0715, 0.7547], ["H", "4e", 0.4042, 0.1436, 0.6615], ["C", "4e", 0.3748, 0.643, 0.4956], ["C", "4e", 0.3737, 0.5667, 0.5744], ["C", "4e", 0.4899, 0.5877, 0.4202], ["O", "4e", 0.2721, 0.6147, 0.6423], ["O", "4e", 0.344, 0.0629, 0.6954], ["O", "4e", 0.4904, 0.6524, 0.3487], ["Br", "4e", 0.2231, 0.6649, 0.9915]], "relaxed_in": "r²SCAN+rVV10", "starting_structure": "a measured one from the Crystallography Open Database"}, "ground_state": {"method": "r²SCAN+rVV10", "program": "dft", "energy_above_hull_meV_per_atom": 250, "magnetic_order": "none"}, "notes_on_the_results": {"notes": ["The undoped crystal's own electrons and holes change the coefficient by 10 μV/K or more up to 10¹⁸ per cm³ at 900 K, and the second set's often at heavier doping and lower temperature too. Those values hang on the gap, and on giving electrons and holes the same relaxation time. r²SCAN usually makes a gap too narrow. HSE06 gives these bands a gap of 2.29 eV.", "The electrons are so heavy that they may hop rather than move in bands, which the calculation assumes.", "The bands have a gap of 1.55 eV, against a gap of 1.55 eV without spin–orbit coupling.", "The sums count the calculated bands' states within 1.2 eV of the band edges, with BoltzTraP2's limit on the Fermi function's argument (fd._FD_XMAX) set to 60. For the second set, our script finds the mean squared velocity at each energy in bins of 0.005 meV, on up to eight randomly shifted k-meshes.", "BoltzTraP2 interpolated the bands from 566 k-points that symmetry leaves distinct, and misses further points near the edges by about 1 meV. The crystal's lattice planes lie up to 14.9 Å apart, so each k-point near a band edge was put on a line of 16 across the zone, at right angles to those planes. As a check, the sums were repeated with lines of half as many, and with a Fourier series that is smoother from one line to the next, each time with other random shifts. That changes the given tables of Seebeck coefficients and conductivities by 4% or less, with a coefficient's size taken as at least 86 μV/K and at most 500. Any that it changes by over 5%, or doesn't give, is null, as is an axis's coefficient wherever its conductivity is. So is any mass or power factor that rests on one, or itself changes by over 10%, or whose best doping isn't settled.", "The undoped values hang on the gap, and the coefficient above all on the assumption that electrons and holes have the same relaxation time. At 300 and 600 K so few carriers cross the gap that they aren't given.", "The values without an axis are for grains of all orientations side by side. In so low a symmetry the axes are the conductivity's principal ones, which are found anew at each doping and temperature. It can conduct under 5% as well along the second and along the third as it does at best, so the coefficient there is of little use.", "The remaining notes are on the crystal's structure and ground state.", "Its volume ends 5% smaller than in the measured structure from which it began."]}, "run_times": {"this_property": ["r²SCAN single point (40 atoms, 20 k-points): 19 s on 4 vCPUs (AMD EPYC).", "r²SCAN single point (40 atoms, 72 k-points): 15 s on 16 vCPUs (AMD EPYC).", "r²SCAN single point with band energies, 2 runs (40 atoms, 20 k-points): 13 s (bands at 30 k-points) and 18 s (bands at 53 k-points) on 16 vCPUs (AMD EPYC).", "r²SCAN+SOC single point with band energies, 2 runs (40 atoms, 20 k-points): 30 s (bands at 28 k-points) and 1.8 min (bands at 121 k-points) on 16 vCPUs (Intel Xeon).", "r²SCAN+SOC single point with band energies, 3 runs (40 atoms, 20 k-points): from 1.8 min to 3.7 min (both of those: bands at 154 k-points) on 16 vCPUs (Intel Xeon), summing to 7.9 min.", "BoltzTraP2, band interpolation and Boltzmann transport, 3 runs (40 atoms, 8 bands): from 8 s (286 irreducible k-points) to 19 s (566 irreducible k-points) on 4 vCPUs (AMD EPYC), summing to 40 s.", "Together these used 3.0 vCPU-hours."]}}